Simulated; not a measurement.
{"formula": "Hf5IrZn4", "space_group": "P4/mmm", "property": "electric field gradients and quadrupole couplings", "method": {"name": "r²SCAN", "program": "dft", "known_error": "These runs use's own PAW data, which differ from the ground state's."}, "notes": ["The gradients are for atoms at rest. Vzz is the tensor's principal value of largest size. A coupling is the size of eQVzz/h, for the isotope's tabulated quadrupole moment Q (Stone, IAEA, INDC(NDS)-0833, 2021). A site's number counts its element's sites in the structure's order.", "Spin–orbit coupling is left out, which can move the gradients at and beside Hf and Ir. In our tests it moved some heavy elements' by next to nothing, and Bi's in Bi₂Se₃ by over half."], "structure": {"cell": {"a": 3.307, "c": 16.094}, "sites": [["Hf", "1a", 0, 0, 0], ["Hf", "2g", 0, 0, 0.2009], ["Hf", "2g", 0, 0, 0.4026], ["Ir", "1d", 0.5, 0.5, 0.5], ["Zn", "2h", 0.5, 0.5, 0.1], ["Zn", "2h", 0.5, 0.5, 0.3003]], "relaxed_in": "r²SCAN", "starting_structure": "a calculated one from the Alexandria database"}, "values": {"sites": {"Hf1": {"Vzz_1e21_V_per_m2": -1.79, "asymmetry": 0.0, "isotope": "177Hf", "quadrupole_coupling_size_MHz": 146, "highest_NQR_line_MHz": 31.2}, "Hf2": {"Vzz_1e21_V_per_m2": -1.61, "asymmetry": 0.0, "isotope": "177Hf", "quadrupole_coupling_size_MHz": 131, "highest_NQR_line_MHz": 28.2}, "Hf3": {"Vzz_1e21_V_per_m2": 1.56, "asymmetry": 0.0, "isotope": "177Hf", "quadrupole_coupling_size_MHz": 127, "highest_NQR_line_MHz": 27.2}, "Ir": {"Vzz_1e21_V_per_m2": -19.0, "asymmetry": 0.0, "Vzz_axis": "along c", "isotope": "191Ir", "quadrupole_coupling_size_MHz": 374, "highest_NQR_line_MHz": 187}, "Zn1": {"Vzz_1e21_V_per_m2": 0.38, "asymmetry": 0.0, "isotope": "67Zn", "quadrupole_coupling_size_MHz": 1.13, "highest_NQR_line_MHz": 0.338}, "Zn2": {"Vzz_1e21_V_per_m2": 1.35, "asymmetry": 0.0, "isotope": "67Zn", "quadrupole_coupling_size_MHz": 3.99, "highest_NQR_line_MHz": 1.2}}}, "ground_state": {"method": "r²SCAN", "program": "dft", "energy_above_hull_meV_per_atom": 45, "magnetic_order": "none"}, "notes_on_the_results": {"notes": ["By Löwdin's projections in the DFT code, Ir's d orbitals hold 8.00 electrons, and dxy + dx²−y² − (dxz + dyz)/2 − dz² is +0.04, with z along the axis of Vzz. These counts move charge from anions to cations, so they compare only between sites with like neighbours, and to about 0.03 electron. A positive imbalance makes Vzz more positive, but uneven p orbitals, which aren't counted, often outweigh it.", "The gradient at Ir is less sure than the known error says.", "At Hf1, Hf2, Hf3, Zn1 and Zn2, a coarser mesh of k-points may change the gradient by up to a quarter, or by 0.04 × 10²¹ V/m² where it is small."]}, "run_times": {"this_property": ["r²SCAN single point with electric field gradients (10 atoms, 2,352 k-points): 2.7 min on 4 vCPUs (Intel Xeon).", "r²SCAN single point with electric field gradients on a coarser k-mesh as a check (10 atoms, 1,176 k-points): 54 s on 4 vCPUs (Intel Xeon).", "r²SCAN single point (10 atoms, 484 k-points): 25 s on 4 vCPUs (AMD EPYC).", "Together these used 16 vCPU-minutes."]}}